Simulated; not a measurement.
{"formula": "RbAuThTe3", "space_group": "Cmcm", "property": "spin–orbit splittings at the band edges", "method": {"name": "r²SCAN with spin–orbit coupling", "program": "dft", "known_error": "In our tests on 11 semiconductors with no atom heavier than tellurium, r²SCAN's split-off energies were typically 5% under the measured ones (in Carrier and Wei, arXiv:cond-mat/0403409), while its gaps are usually too narrow, and its spin splittings have had only one test against measurement (Sakano et al., arXiv:1205.3005)."}, "notes": ["The bands, and so the gap, were made self-consistent with spin–orbit coupling, with no atom moved.", "The crystal has an inversion, which with time reversal keeps every level twofold, so no band's spins are split.", "Coordinates of k are in the reciprocal axes of the conventional cell.", "The remaining notes are on the crystal's structure and ground state.", "The gap in r²SCAN+rVV10 is typically 20 to 30% too narrow, by our tests."], "caution": "Some of these results are doubtful; see the notes after them.", "values": {"r²SCAN_gap_without_the_coupling_eV": 1.34, "r²SCAN_gap_with_the_coupling_eV": 1.24, "valence_top_at": "Γ", "conduction_bottom_at": "zone-boundary point k = (0, 1, 0)", "valence_spin_splitting_meV": 0, "valence_spin_splitting_coefficient_α_eV_Å": 0, "conduction_spin_splitting_meV": 0, "conduction_spin_splitting_coefficient_α_eV_Å": 0}, "structure": {"cell": {"a": 4.467, "b": 15.977, "c": 11.553}, "sites": [["Rb", "4c", 0, 0.2473, 0.25], ["Au", "4c", 0, 0.5341, 0.25], ["Th", "4a", 0, 0, 0], ["Te", "4c", 0, 0.9263, 0.25], ["Te", "8f", 0, 0.3667, 0.5536]], "relaxed_in": "r²SCAN+rVV10", "starting_structure": "a calculated one from the Open Quantum Materials Database"}, "ground_state": {"method": "r²SCAN+rVV10", "program": "dft", "energy_above_hull_meV_per_atom": 0, "magnetic_order": "none"}, "notes_on_the_results": {"notes": ["Without the coupling, the valence edge at Γ has three levels within 451 meV. With it, the second pair of levels there lies 344 meV lower than the first, and the third 671 meV lower. The closest fit to one threefold level has a split-off energy of 397 meV. That doesn't count as a value, since levels so far apart may be unrelated, and fit by chance.", "Without the coupling, the conduction edge isn't a threefold level that lies clear of the other bands, so it gets no split-off energy."]}, "run_times": {"this_property": ["r²SCAN single point, 2 runs (12 atoms): 15 s (24 k-points) and 32 s (120 k-points) on 4 vCPUs (Intel Xeon).", "r²SCAN single point with band energies (12 atoms, 24 k-points, bands at 49 k-points): 8 s on 16 vCPUs (AMD EPYC).", "r²SCAN single point with band energies (12 atoms, 24 k-points, bands at 8 k-points): 22 s on 4 vCPUs (Intel Xeon).", "r²SCAN+SOC single point with band energies (12 atoms, 24 k-points, with a search for the band edges over many further k-points): 17 s on 16 vCPUs (AMD EPYC).", "Together these used 11 vCPU-minutes."]}}